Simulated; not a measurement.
{"formula": "CaMgNiF6", "space_group": "P-31c", "property": "lattice thermal conductivity", "of": {"temperature_K": 600}, "method": {"name": "the phonons' Boltzmann equation with three-phonon, four-phonon and isotope scattering but none by spins, and wave-like tunnelling between branches, on forces from r²SCAN+U", "program": "The DFT code, phono3py 4.13 and FourPhonon 1.3, with our own scripts for the force constants", "known_error": "In our test of r²SCAN near 300 K on 44 crystals that are bonded in three dimensions, it lay typically 13% above single crystals' measured values and 50% above polycrystals', and one in ten was off by a factor of 2. None of those was a metal or a magnet, or held hydrogen."}, "notes": ["The crystal is taken as perfectly ordered, and any mixing of its elements on one kind of site, as in a solid solution, would usually lower the conductivity, and greatly if their masses differ widely.", "The conductivity is a mean over directions, for the perfect lattice as it is at 0 K, whether or not that survives to this temperature.", "The force constants were fitted to the forces in 78 randomly displaced supercells, with Born charges found by perturbation theory with PBEsol+U, on the crystal as relaxed in that, with a U of 6.2 eV on Ni.", "The forces are those of the ferromagnetic state that was calculated, at 0 K. Heat that the spins carry is left out, and so is their scattering of phonons. That scattering would lower the lattice's part, above all where the spins are disordered. In our test at 300 K, MnF₂, MnO and MnTe, and NiO and Fe₂O₃ with a U, came out at 0.7 to 1.4 times their measured conductivities, but Cr₂O₃ at 3.4 times.", "The strongest bonds set the cubic forces' share, which says little of a loosely held atom.", "The carriers' medians are weighted by the heat that each mode carries, and that of the free path needn't be the product of the other two. These medians follow whichever modes still carry the heat, so more scattering can raise them.", "Branches are counted from the lowest at each wavevector.", "The phonons' mesh has 405 wavevectors, and a listed mode's share of the heat is that of all its equivalent wavevectors together. The modes nearest Γ also stand for the longer waves that the mesh misses, so their shares, and those of the lowest frequencies, depend on the mesh.", "Tunnelling between branches is in the conductivity, and is left out of the shares of the heat and of the medians.", "The heat capacity and the diffusivity too are the vibrations' alone.", "Wavevectors q are in the reciprocal axes of the conventional cell.", "The remaining notes are on the crystal's structure and ground state.", "In our tests on five chlorides and bromides, the gap in r²SCAN with a U was up to 1.5 eV too narrow. We have tested no fluoride, whose gap may be several eV too narrow.", "r²SCAN+U can choose the wrong magnetic order, or give one to a crystal that really has none."], "caution": "The crystal's structure or ground state is in some doubt; see the notes after the results.", "values": {"conductivity_W_per_m_K": 3.7, "conductivity_by_axis_W_per_m_K": {"a": 4.1, "b": 4.1, "c": 2.9}, "isotopically_pure_conductivity_W_per_m_K": 3.7, "conductivity_in_100_nm_grains_W_per_m_K": 3.1, "conductivity_by_axis_within_one_100_nm_grain_W_per_m_K": {"a": 3.5, "b": 3.5, "c": 2.4}, "frequency_below_which_heat_is_carried_in_100_nm_grains_cm-1": {"50%": 86, "90%": 241}, "percent_of_heat_by_the_lowest_three_branches_in_100_nm_grains": 53, "lattice_thermal_diffusivity_mm2_per_s": 1.2, "isochoric_heat_capacity_MJ_per_m3_K": 3.14, "heat_carriers": {"median_free_path_nm": 11, "median_speed_km_per_s": 2.9, "median_lifetime_ps": 3.2, "percent_of_heat_capacity_that_carries_half_the_heat": 1.1}, "frequency_below_which_heat_is_carried_cm-1": {"50%": 71, "90%": 213}, "percent_of_heat_by_frequency_cm-1": {"0 to 50": 26, "50 to 100": 40, "100 to 150": 15, "150 to 200": 8, "200 to 250": 4, "250 to 300": 3, "over 300": 5}, "percent_of_heat_by_branch": {"1": 21, "2": 18, "3": 21, "4": 4, "5": 6, "6": 3, "7 to 54": 26}, "modes_that_carry_the_most_heat": [{"branch": 3, "at": "q = (1/9, 0, 0)", "equivalent_wavevectors": 6, "frequency_cm-1": 52, "speed_km_per_s": 6.2, "lifetime_ps": 12, "percent_of_heat": 7.7}, {"branch": 1, "at": "q = (1/9, 0, 1/5)", "equivalent_wavevectors": 12, "frequency_cm-1": 30, "speed_km_per_s": 3.0, "lifetime_ps": 22, "percent_of_heat": 5.8}, {"branch": 3, "at": "q = (1/9, 0, 1/5)", "equivalent_wavevectors": 12, "frequency_cm-1": 67, "speed_km_per_s": 5.7, "lifetime_ps": 4.6, "percent_of_heat": 4.2}, {"branch": 2, "at": "q = (1/9, 0, 1/5)", "equivalent_wavevectors": 12, "frequency_cm-1": 36, "speed_km_per_s": 3.7, "lifetime_ps": 10.0, "percent_of_heat": 3.9}, {"branch": 2, "at": "q = (1/9, 0, 0)", "equivalent_wavevectors": 6, "frequency_cm-1": 33, "speed_km_per_s": 3.9, "lifetime_ps": 11, "percent_of_heat": 3.0}, {"branch": 1, "at": "q = (1/9, 0, 0)", "equivalent_wavevectors": 6, "frequency_cm-1": 24, "speed_km_per_s": 2.9, "lifetime_ps": 21, "percent_of_heat": 3.0}, {"branch": 3, "at": "q = (0, 0, 1/5)", "equivalent_wavevectors": 2, "frequency_cm-1": 36, "speed_km_per_s": 5.1, "lifetime_ps": 19, "percent_of_heat": 2.5}, {"branch": 1, "at": "q = (1/9, 0, 2/5)", "equivalent_wavevectors": 12, "frequency_cm-1": 44, "speed_km_per_s": 2.9, "lifetime_ps": 8.8, "percent_of_heat": 1.7}], "heat_capacity_weighted_anharmonic_linewidth_percent_of_frequency": 4.0, "cubic_forces_at_classical_thermal_displacements_percent_of_harmonic": 30, "four_phonon_percent_of_heat_carrying_phonons_scattering": 14, "tunnelling_percent_of_conductivity": 20}, "structure": {"cell": {"a": 5.177, "c": 9.76}, "sites": [["Ca", "2b", 0, 0, 0], ["Mg", "2c", "1/3", "2/3", 0.25], ["Ni", "2d", "2/3", "1/3", 0.25], ["F", "12i", 0.0036, 0.3555, 0.139]], "relaxed_in": "r²SCAN+U (U = 2.4 eV on Ni)", "starting_structure": "a calculated one from the Alexandria database"}, "ground_state": {"method": "r²SCAN+U", "program": "dft", "energy_above_hull_meV_per_atom": 20, "magnetic_order": "ferromagnetic", "kind_of_order_is_decided_in_this_method": false}, "notes_on_the_results": {"notes": ["The conductivity would be 13% higher without four-phonon scattering, and unchanged in the relaxation-time approximation.", "Our own correction for the longest sound waves, which phono3py's mesh samples poorly, gives 11% of the conductivity.", "The grains' walls are taken to scatter every phonon. The conductivity in grains includes 0.74 W/(m K) of tunnelling, which was calculated again with the walls' scattering added to the modes' widths. The values by axis within one grain include tunnelling.", "Tunnelling isn't calculated again for the mean values without four-phonon scattering and with one isotope of each element, but is held at 0.74 W/(m K).", "By the fitted force constants, the lowest optical mode at Γ is 99 cm⁻¹, moving the atoms mostly perpendicular to c, with 57% of its kinetic energy on F, 33% on Ni and 11% on Mg; and the lowest mode of the waves that double the cell, at A, is 62 cm⁻¹, moving the atoms mostly perpendicular to c, with 51% of its kinetic energy on F, 26% on Ni, 13% on Ca and 10% on Mg. A mode can be low because its atoms are heavy, so these shares needn't show which atom is held most loosely.", "A separate calculation of its harmonic spectrum, by frozen waves, found no imaginary mode at its own wavevectors.", "The remaining notes are on the crystal's structure and ground state.", "The magnetic order is undecided, since the lowest states are too close to rank with confidence."]}, "run_times": {"this_property": ["Drawing of randomly displaced supercells: 2 s on 4 vCPUs (AMD EPYC).", "r²SCAN+U single point, 82 runs (spin-polarised): from 7 s (54 atoms, 6 k-points) to 46 s (90 atoms, 2×2×2 k-mesh) on 16 vCPUs (AMD EPYC), summing to 31 min.", "PBEsol+U single point, 2 runs (18 atoms, spin-polarised): 10 s (48 k-points) and 20 s (196 k-points) on 4 vCPUs (AMD EPYC).", "PBEsol+U relaxation (18 atoms, 48 k-points, spin-polarised, 5 steps): 16 s on 4 vCPUs (AMD EPYC).", "PBEsol+U single point with band energies, 3 runs (18 atoms, 196 k-points, spin-polarised): from 12 s (bands at 45 k-points) to 15 s (bands at 53 k-points) on 16 vCPUs (AMD EPYC), summing to 39 s.", "PBEsol+U DFPT permittivity and Born charges with their ground state (18 atoms, 48 k-points, further k-points of its own for the field's response, spin-polarised): 25 s on 16 vCPUs (AMD EPYC).", "phono3py and FourPhonon, phonon Boltzmann transport with three-phonon scattering and randomly sampled four-phonon processes, after a fit of force constants to given forces (18 atoms, 405 three-phonon q-points): 4.7 min on 16 vCPUs (Intel Xeon).", "Together these used 10 vCPU-hours."]}}